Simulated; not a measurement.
{"formula": "KCa2AcTe4", "space_group": "P2/m", "property": "refractive index and optical absorption", "method": {"name": "r²SCAN+rVV10 by independent particles, moved to HSE06's gap, without excitons, local fields, phonons or spin–orbit coupling", "program": "dft", "known_error": "In our tests on 54 crystals with direct gaps over 1.2 eV, it missed the refractive index measured below the gap by 3% on average, while Abbe numbers were about a quarter too high, and absorption near the edge was often only half the measured."}, "notes": ["If p, d or f levels of Te form a band edge, spin–orbit coupling mixes them, which can brighten a weak or forbidden transition, though not one that parity forbids, and can shrink the spread between polarisations.", "The onsets share the error of HSE06's gap. In our tests on 150 semiconductors to which it gave 1 to 4 eV, HSE06 missed the measured gap by 0.3 eV on average, and was up to about 1 eV too narrow in ionic ones.", "The remaining notes are on the crystal's structure and ground state.", "The gap in r²SCAN+rVV10 is typically 20 to 30% too narrow, by our tests.", "With spin–orbit coupling a gap in r²SCAN+rVV10 is usually too narrow, so it needn't be nearer the real one than the gap without."], "caution": "Some of these results are doubtful; see the notes after them.", "structure": {"cell": {"a": 8.031, "b": 4.656, "c": 8.028, "beta": 108.69}, "sites": [["K", "1a", 0, 0, 0], ["Ca", "1e", 0.5, 0.5, 0], ["Ca", "1g", 0.5, 0, 0.5], ["Ac", "1f", 0, 0.5, 0.5], ["Te", "2m", 0.2642, 0, 0.7501], ["Te", "2n", 0.271, 0.5, 0.2645]], "relaxed_in": "r²SCAN+rVV10", "starting_structure": "a calculated one from the Alexandria database"}, "values": {"refractive_index_at_long_wavelengths": 2.44, "electronic_permittivity": 5.97, "refractive_index_at_589_nm": 2.67, "refractive_index_at_589_nm_by_polarisation": {"at 33° from c": 2.63, "along b": 2.65, "at 14° from a": 2.73}, "birefringence_at_long_wavelengths": 0.07, "birefringence_at_589_nm": 0.1, "abbe_number": null, "onset_of_direct_absorption_at_1_per_μm_eV": 2.73, "onset_above_band_gap_eV": 1.04, "onset_of_direct_absorption_at_10_per_μm_eV": 3.0, "direct_absorption_at_589_nm_per_μm": 0.017, "efficiency_of_an_ideal_solar_cell_0.5_μm_thick_by_direct_absorption_percent": 5.8}, "ground_state": {"method": "r²SCAN+rVV10", "program": "dft", "energy_above_hull_meV_per_atom": 44, "magnetic_order": "none"}, "notes_on_the_results": {"notes": ["Every transition is moved up by 0.36 eV, which makes the least direct gap 1.69 eV, as in HSE06. That is also its band gap.", "The transition across r²SCAN+rVV10's least direct gap, at Γ, is forbidden or nearly so: its Kane energy 2|p|²/m is under 0.01 eV. The first transition at that point whose mean Kane energy is 1 eV or more lies 1.16 eV higher.", "Direct absorption that is under 1 per μm, but can still matter in a thick piece, begins at the least direct gap of 1.69 eV.", "Some polarisation reaches 1 per μm at 2.69 eV, and at 2.84 eV all of them do, a spread of 0.15 eV. The first polarisation lies at 54° from a and the last at 31° from c, 86° apart.", "Up to 9 eV, the mean ε₂, smoothed by 0.1 eV, has peaks of 6.4 at 3.9 eV and 9.6 at 5.2 eV.", "Light of 589 nm lies above the direct gap, so the index there is the real part of a complex one, which we haven't tested and which can change fast with the wavelength. The mean index rises by 0.2490 from 656 to 486 nm, for an Abbe number of 6.7, which doesn't count, since the crystal absorbs at or near those wavelengths.", "Sunlight (AM1.5G) offers 22.7 mA/cm² above the band gap of 1.69 eV, of which a film 500 nm thick on a mirror, with no reflection at its front, absorbs 4.6. With only the radiative loss of a perfect absorber with that gap, a film's efficiency would be 5.8%.", "Spin–orbit coupling, which is left out, narrows the least direct gap by 0.25 eV, and may move the onsets by as much. The absorption at 589 nm could then be much stronger."]}, "run_times": {"this_property": ["HSE06 single point with band energies (8 atoms, 54 k-points, bands at 4 k-points): 26 s on 32 vCPUs (Intel Xeon).", "r²SCAN+rVV10 single point with independent-particle optics, 2 runs (8 atoms, 54 k-points): 47 s (1 k-point for the optics, 37 empty bands) and 19 min (71 empty bands, k·p interpolation between the k-points) on 4 vCPUs (Intel Xeon).", "Together these used 93 vCPU-minutes."]}}